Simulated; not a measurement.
{"series": "Exchange of hydroxide, oxide or water for C₂H₄O₂, to give As(V) with n × acetate, at a net charge of −1", "what_changes": "the number of ligands, n", "about": "These values are gathered from the members' own records, and the series may have further members that aren't given here. A pair of members is compared in the methods that have both. The methods disagree on it if two put it in opposite orders, each by more than any stated margin, and it's otherwise too close to tell if one is within that margin. Signs are counted likewise. A percentage is null where the mean size is within the margin. Agreement between methods doesn't show that they're right.", "quantities": [{"quantity": "log₁₀ K of exchange, with 12 outer waters", "methods_and_checks": ["Single points in def2-TZVPD and SMD water, with any CCSD(T) in a local approximation (DLPNO) and near its basis limit, on B3LYP-D4's structures and vibrations of the lowest forms that a learned potential proposed, at 25 °C. Any CCSD(T) has ωB97M-V's outer waters. All methods share their arrangements, which scatter by about 6 kJ/mol a solute, so small differences between members may be chance. We found too few measured constants of this sort to check it. As a rough guide, this is the check of our binding constants. Against 553 binding constants that were measured, or follow from measured constants, ωB97M-V's values with 12 outer waters were 2.5 powers of ten off on average (50% of their mean size), with a mean error of +1.8."], "members": [{"member": "n = 1", "note": "[AsO₂(OH)₂]⁻ + C₂H₄O₂ ⇌ [AsO₂(C₂H₃O₂)(OH)]⁻ + H₂O. Its record lists a doubt.", "ωB97M-V": -4.3, "PBE0-D3(BJ)": -5.2, "r²SCAN-D4": -5.2, "CCSD(T)": -3.8}, {"member": "n = 2", "note": "[AsO₂(C₂H₃O₂)(OH)]⁻ + C₂H₄O₂ ⇌ [AsO(C₂H₃O₂)₂(OH)₂]⁻. Its record lists a doubt.", "ωB97M-V": -4.3, "PBE0-D3(BJ)": -5.8, "r²SCAN-D4": -4.7, "CCSD(T)": -7.0}], "agreement": {"margin": 0.5, "all methods": {"on_each_member's_sign": {"agree": 2, "disagree": 0}, "on_each_pair's_order": {"agree": 0, "disagree": 0, "too_close_to_tell": 1}}, "PBE0-D3(BJ) against ωB97M-V": {"on_each_member's_sign": {"agree": 2, "disagree": 0}, "on_each_pair's_order": {"agree": 0, "disagree": 0, "too_close_to_tell": 1}, "mean_difference": -1.2, "mean_absolute_difference_as_percent_of_the_mean_size": 27.9, "mean_absolute_difference_in_changes_between_members_as_percent_of_their_mean_size": null}, "r²SCAN-D4 against ωB97M-V": {"on_each_member's_sign": {"agree": 2, "disagree": 0}, "on_each_pair's_order": {"agree": 0, "disagree": 0, "too_close_to_tell": 1}, "mean_difference": -0.65, "mean_absolute_difference_as_percent_of_the_mean_size": 15.1, "mean_absolute_difference_in_changes_between_members_as_percent_of_their_mean_size": null}, "CCSD(T) against ωB97M-V": {"on_each_member's_sign": {"agree": 2, "disagree": 0}, "on_each_pair's_order": {"agree": 0, "disagree": 0, "too_close_to_tell": 1}, "mean_difference": -1.1, "mean_absolute_difference_as_percent_of_the_mean_size": 37.2, "mean_absolute_difference_in_changes_between_members_as_percent_of_their_mean_size": null}}}, {"quantity": "log₁₀ K of exchange, with no outer waters", "methods_and_checks": ["Single points in def2-TZVPD and SMD water, with any CCSD(T) in a local approximation (DLPNO) and near its basis limit, on B3LYP-D4's structures and vibrations of the lowest forms that a learned potential proposed, at 25 °C. Each species' form was chosen by ωB97M-V, allowing for outer waters, and so needn't be its lowest without them, or in another method. We found too few measured constants of this sort to check it. As a rough guide, this is the check of our binding constants. Against 553 binding constants that were measured, or follow from measured constants, ωB97M-V's values with no outer waters were 9.3 powers of ten off on average (185% of their mean size), with a mean error of +9.3."], "members": [{"member": "n = 1", "note": "[AsO₂(OH)₂]⁻ + C₂H₄O₂ ⇌ [AsO₂(C₂H₃O₂)(OH)]⁻ + H₂O. Its record lists a doubt.", "ωB97M-V": -4.0, "PBE0-D3(BJ)": -4.1, "r²SCAN-D4": -3.6, "LC-ωPBE-D3(BJ)": -4.3, "CCSD(T)": -3.6}, {"member": "n = 2", "note": "[AsO₂(C₂H₃O₂)(OH)]⁻ + C₂H₄O₂ ⇌ [AsO(C₂H₃O₂)₂(OH)₂]⁻. Its record lists a doubt.", "ωB97M-V": -4.0, "PBE0-D3(BJ)": -3.0, "r²SCAN-D4": -2.0, "LC-ωPBE-D3(BJ)": -4.1, "CCSD(T)": -6.6}], "agreement": {"margin": 0.5, "all methods": {"on_each_member's_sign": {"agree": 2, "disagree": 0}, "on_each_pair's_order": {"agree": 0, "disagree": 1}}, "PBE0-D3(BJ) against ωB97M-V": {"on_each_member's_sign": {"agree": 2, "disagree": 0}, "on_each_pair's_order": {"agree": 0, "disagree": 0, "too_close_to_tell": 1}, "mean_difference": 0.45, "mean_absolute_difference_as_percent_of_the_mean_size": 13.7, "mean_absolute_difference_in_changes_between_members_as_percent_of_their_mean_size": null}, "r²SCAN-D4 against ωB97M-V": {"on_each_member's_sign": {"agree": 2, "disagree": 0}, "on_each_pair's_order": {"agree": 0, "disagree": 0, "too_close_to_tell": 1}, "mean_difference": 1.2, "mean_absolute_difference_as_percent_of_the_mean_size": 30.0, "mean_absolute_difference_in_changes_between_members_as_percent_of_their_mean_size": null}, "LC-ωPBE-D3(BJ) against ωB97M-V": {"on_each_member's_sign": {"agree": 2, "disagree": 0}, "on_each_pair's_order": {"agree": 0, "disagree": 0, "too_close_to_tell": 1}, "mean_difference": -0.2, "mean_absolute_difference_as_percent_of_the_mean_size": 5.0, "mean_absolute_difference_in_changes_between_members_as_percent_of_their_mean_size": null}, "CCSD(T) against ωB97M-V": {"on_each_member's_sign": {"agree": 2, "disagree": 0}, "on_each_pair's_order": {"agree": 0, "disagree": 0, "too_close_to_tell": 1}, "mean_difference": -1.1, "mean_absolute_difference_as_percent_of_the_mean_size": 37.5, "mean_absolute_difference_in_changes_between_members_as_percent_of_their_mean_size": null}}}, {"quantity": "the product's shortest bond from the centre to that ligand, in Å", "methods_and_checks": ["B3LYP-D4 in C-PCM water, with no outer waters. Each species' form was chosen by ωB97M-V, allowing for outer waters, and so needn't be its lowest without them, or in another method."], "members": [{"member": "n = 1", "note": "In [AsO₂(C₂H₃O₂)(OH)]⁻.", "B3LYP-D4": 1.859}, {"member": "n = 2", "note": "In [AsO(C₂H₃O₂)₂(OH)₂]⁻.", "B3LYP-D4": 1.99}]}]}